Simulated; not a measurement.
{"film": "amorphous In–Sn oxide (In:Sn = 9:1)", "defect": "one added H", "series": "Added H atoms in amorphous In–Sn oxide (In:Sn = 9:1), from site to site", "method": "Plane-wave PAW DFT in our DFT code, at the one k-point (¼, ¼, ¼) and at the film's own fixed lattice. r²SCAN found the structures, with the middle of a smooth cutoff at 330 eV in the searches and then at 540 eV. HSE06, DD-PBE0 and HISS are single points at those structures, at 510 eV. DD-PBE0 has 1/ε∞ = 0.242 of exact exchange, by the film's calculated ε∞, and HISS is a double range-separated hybrid. An even number of electrons was relaxed without spin, and then tested for a lower magnetic state in r²SCAN, but in the hybrids only at saddles with a narrow gap. \"HSE06, relaxed\" is no single point, but has each structure converged again in HSE06. At each charge DFT relaxed starting structures about the site, and for a full shell that stayed there a learned potential proposed more. The lowest form at the site was taken, which needn't be the lowest in the cell. Where hops were searched, it then settled, step by step, into any lower minimum that it reaches with its electrons kept, either over less than 0.2 eV or, if that minimum is no hop away, by a way no higher than its lowest hop. Values are for the settled form unless they say otherwise. H was searched throughout one sphere, of radius 3.5 Å about an O, so its forms lie at different places. At +1 it's a hydroxyl. At −1 it was searched as H⁻ on metal, and separately as a hydroxyl beside two electrons that metals trap within 4.2 Å of the H, and a level takes the lower of those in each method unless it says otherwise. That second search mostly began by drawing two metals together as the O between them made way, or by making room for a lone pair on any Sn, Sb or Ge. It had no learned potential, hops or settling, so how fast its form arises is unknown, and charge 0 wasn't started from it. A formation energy has the Fermi level at the conduction edge, counts O from ½O₂ and H from ½H₂ at rest, and has Kumagai and Oba's correction for a charge's images. A level (q/q′) is the Fermi level at which those charges tie. Levels are counted from the same method's conduction edge in the perfect cell, with its atoms at rest, so a negative one is in the gap and a positive one in the band. That edge is at Γ, from a 2×2×2 mesh. Electrons that spread over more than a quarter of the atoms are the band's, and give no value. Atoms' shares and charges, lengths and harmonic wavenumbers are r²SCAN's. A free energy adds the ideal gas and three modes for each atom that comes or goes, and no other change in the film's vibrations or edges. To see whether the glass itself had relaxed, each full shell's form was undone, with any missing O put back in the best of up to 25 holes. A form one hop away wasn't, and may include such a gain. It's the end of one of the lowest few hops, and others may end lower. A metal counts as bonded to O and to H within 2.65 and 2.45 Å for In and 2.6 and 2.35 Å for Sn. A bond to O is broken or made if it passes that by 0.15 Å on both sides. Coordinates are in Å from the O, the vacant site, the H or the middle of two H.", "film's_making": "The film is modelled by 6 cubic and periodic cells of 153 atoms, with no surface and no hydrogen of their own. They're fully oxidised (In at +3, Sn at +4), so no cation dopes them, and they have no carriers. A learned potential cooled each from a melt, at 30 K/ps from 1,900 to 700 K, at no pressure. Its cations began mixed at random, and cells so small can't show whether they would separate. 6 more of this film's cells were dropped for beginning to crystallise. r²SCAN relaxed the cells to zero pressure, though a cube keeps a shear stress, mostly of 1 to 2 GPa, and aged them: it put a vacancy (neutral, and +2) or a proton at each O, or a hydride beside each metal atom, relaxed, undid that and relaxed again, and kept forms that were over 0.04 eV lower with no O–O or metal–metal bond. A wider search can still find lower ones. A sputtered or ALD film isn't made so, and its structure may differ.", "known_errors": "A random sample of defects was repeated, across some tens of amorphous oxides of In or Sn with various other cations. At the same structures, 34 r²SCAN levels differed in VASP by 0.03 eV, and 70 formation energies by 0.05 (root mean squares; 2 and 4% of the gap). From each method's conduction edge, 136 levels lay on average 0.53 eV higher in r²SCAN than in the RPA with G₀W₀'s edge, and 0.38 higher in HSE06 (20 and 14% of G₀W₀'s gap). DD-PBE0's and HISS's differed from the RPA's by 2 and 4% of it (root mean squares), though their gaps are 19 and 23% wider. None of those was a one-electron level, or that of a hydroxyl's own search. At 16 sites in ten oxides with other cations than In, Ga and Zn, about 50% more starts were added to r²SCAN's search for a hydroxyl at −1. Fourteen kept their energy within 0.05 eV. One came out 0.09 eV higher, and one 0.74 lower, which lowers its level by about a third of r²SCAN's gap. The following tests are of the same methods in amorphous In–Ga–Zn oxides. At 34 sites r²SCAN's search was repeated with twice the effort and another seed. Of their 60 forms, 49 kept their energy within 0.05 eV. Seven came out lower, by up to 0.4 eV (about 30% of r²SCAN's gap), and four higher, by up to 0.75. Forms in five compositions were relaxed again in cells eight times as large, in r²SCAN at the lower cutoff and with no new search. Some bare vacancies then gave their electrons to the band, and fell by 0.4 to 1.5 eV (30% of r²SCAN's gap or more), so the small cell can hold forms that a film wouldn't. They were all three neutral ones whose filled level lay within 0.3 eV of the conduction edge, three of 13 from there to 0.7, and seven of nine at +1 within 0.6, but none of 13 deeper forms. With electrons kept at the defect, 39 levels moved by 0.05 eV (root mean square; 4% of that gap), and 81 formation energies by 0.06, but 20 others, in which more than five atoms move over 0.5 Å, by 0.18 (15%). Those tests were made before the hydroxyl was searched at −1. With about twice the starts its energy stayed within 0.05 eV at 17 of 24 sites, fell at six, by up to 0.3 eV (about 25% of r²SCAN's gap), and rose at one, by 0.4. A site then also starts from the whole cell's other minima, which lowered about one in eight, by a median of 0.3 eV and up to 1.2. Others may be missed by as much. In cells eight times as large, 20 forms with two electrons trapped beside one H were relaxed again too. Five of the nine whose filled level lay over r²SCAN's conduction edge or within 0.3 eV of it gave them to the band, but none of 11 deeper ones. With their electrons kept, their levels moved by 0.05 eV (root mean square; 3% of r²SCAN's gap). With the hydroxyl, 13 r²SCAN levels differed in VASP by 0.02 eV (2% of the gap), and 11 lay on average 0.57 eV over the RPA's, HSE06's 0.36 over, DD-PBE0's 0.04 under and HISS's 0.06 over (19, 12, 1 and 2% of G₀W₀'s gap). The correction for images puts its whole charge at the H, which by a model of two point charges lowers its level by about 0.02 eV.", "lab_check": "Nothing that this method gives for defects in this film has been checked against measurements. Against six measured amorphous oxides with Sn or Mg, HSE06's gaps were on average 31% too narrow, and HISS's and DD-PBE0's 12 and 15% off (root mean squares). What follows is of the same method in oxides of In, Ga and Zn alone. We found no measured thermodynamic level or formation energy of this defect in an amorphous film, so those and their trends with composition are unchecked. r²SCAN and HSE06 make H a shallow donor in crystalline ZnO, In₂O₃ and β-Ga₂O₃, as H or muonium is observed to be, while DD-PBE0 and HISS put its (+1/−1) level 0.3 eV under β-Ga₂O₃'s conduction edge. In dense amorphous InGaZnO₄ each method makes the lowest H⁺ stabler than the lowest H⁻ up to the conduction edge, in all eight cells, and in HSE06 no neutral atom was stable at any of 58 sites, as measured carriers and muons imply. A hydroxyl beside two trapped electrons, which was searched after that check, is stabler than the cell's lowest H⁺ at the edge in one of them in DD-PBE0 and HISS, and in none in r²SCAN or HSE06. With no bar set, H⁻'s filled level there (at the 50 or so sites where it stood out from the valence band) was on average 27% shallower in HSE06 than a measured state that grows with H but may be OH's, and 3 to 6% deeper in HISS and DD-PBE0. Five of hydrogen's harmonic wavenumbers in crystalline ZnO and In₂O₃ were 5.3% from measured ones in r²SCAN (root mean square, with the stretches' anharmonicity taken out), which just misses our bar of 5%. HSE06's gap of amorphous InGaZnO₄ is 21% under measured ones, and DD-PBE0's and HISS's are 8 to 9% over.", "cell": {"atoms": "In54 Sn6 O93", "side_Å": 12.64, "film's_density_g/cm³": 6.94}, "site": "cell 6, site 80, an O that was chosen at random, apart from its cell's others", "cell's_gap_eV": {"r²SCAN": 0.89, "HSE06": 1.84, "DD-PBE0": 2.45, "HISS": 2.77, "HSE06, relaxed": 1.92}, "calculated_static_permittivity_in_the_correction": 17.5, "charges": [{"charge": "+1", "starting_structures": "61, of which 20 went to another place or bonding", "hydrogen_is": "a hydroxyl", "hydrogen": [{"nearest_O_Å": 1.031, "next_O_Å": 1.44, "between_those_O_Å": 2.47, "nearest_O's_metals": "In at 2.18 Å (6 O), In at 2.25 Å (6 O), In at 2.26 Å (6 O)", "Bader_charge_e": 0.62}], "from_the_chosen_site_Å": 3.89, "film's_change": {"furthest_move": "O by 0.34 Å", "bonds_broken": "1 In–O"}, "atoms_within_3.5_Å_xyz": "H 0.00 0.00 0.00; O 0.53 0.88 -0.10; O -0.65 -1.26 0.26; In -0.23 1.77 1.75; In -0.46 1.32 -2.08; O 0.75 -0.41 -2.35; In 0.99 -1.75 1.51; In 2.50 0.10 -0.84; O 0.49 0.01 2.74; In -0.76 -1.90 -2.00; O 2.59 -1.77 0.21; O -2.13 -0.13 -2.40; O 0.80 -3.07 -1.15; In -1.97 -2.70 0.90; O -2.40 1.89 1.66; O -2.11 2.46 -1.27", "H's_wavenumbers_cm⁻¹": [2433, 1296, 1195], "formation_energy_eV": {"r²SCAN": -1.72, "HSE06": -1.65, "DD-PBE0": -1.38, "HISS": -1.35, "HSE06, relaxed": -1.6}, "of_which_the_images'_correction_in_r²SCAN_eV": 0.08, "to_add_for_a_free_energy_eV": {"for its H, against 0.05 bar of H₂": {"100 °C": 0.42, "250 °C": 0.55}}}, {"charge": "0", "searched_without": "any start from the hydroxyl beside trapped electrons, which with one electron may be a form too, and the lowest", "starting_structures": "2, of which 2 gave electrons to the conduction band", "no_form": "r²SCAN found none here, and the hybrids weren't tried."}, {"charge": "−1", "searched_as": "H⁻ on metal", "starting_structures": "45, of which 15 gave electrons to the conduction band and 5 went to another place or bonding", "hydrogen_is": "H on metal", "hydrogen": [{"nearest_O_Å": 2.478, "its_metals": "In at 1.87 Å (5 O), In at 2.30 Å (5 O)", "Bader_charge_e": -0.46}], "from_the_chosen_site_Å": 2.73, "film's_change": {"furthest_move": "O by 0.44 Å"}, "atoms_within_3.5_Å_xyz": "H 0.00 0.00 0.00; In 0.99 0.47 1.52; In -1.94 1.21 -0.30; O -1.19 1.39 1.67; In -0.32 -1.72 -1.80; O 2.34 1.02 -0.06; O 1.50 -2.24 -0.33; O 0.93 -0.29 -2.54; O -2.01 -0.25 -1.84; O -1.41 -2.38 -0.19; O 0.18 -1.22 2.61; In 2.58 -0.73 -1.35; O -0.73 2.75 -1.13; In 1.47 2.59 -1.21; In -1.97 -0.42 2.55; O -3.15 -0.42 0.80", "H's_wavenumbers_cm⁻¹": [1304, 871, 633], "highest_filled_Kohn–Sham_level_with_over_8%_on_H,_where_near_or_over_the_valence_edge_eV": {"r²SCAN": -0.62, "HSE06": -1.35, "DD-PBE0": -1.96, "HISS": -2.11, "HSE06, relaxed": -1.42}, "formation_energy_eV": {"r²SCAN": 1.99, "HSE06": 1.93, "DD-PBE0": 1.65, "HISS": 1.59, "HSE06, relaxed": 1.88}, "of_which_the_images'_correction_in_r²SCAN_eV": 0.09, "to_add_for_a_free_energy_eV": {"for its H, against 0.05 bar of H₂": {"100 °C": 0.29, "250 °C": 0.41}}}, {"charge": "−1", "searched_as": "a hydroxyl beside two trapped electrons", "starting_structures": "88, of which 72 gave electrons to the conduction band, 4 trapped their charge elsewhere in the film and 1 went to another place or bonding", "hydrogen_is": "a hydroxyl", "hydrogen": [{"nearest_O_Å": 0.97, "next_O_Å": 2.14, "between_those_O_Å": 2.76, "nearest_O's_metals": "In at 2.25 Å (6 O), In at 2.30 Å (6 O), In at 2.30 Å (6 O)", "Bader_charge_e": 0.53}], "trapped_electrons": {"of_the_highest_filled_level": "Sn with 5 O has 20% (and gains 0.82 e)"}, "from_the_chosen_site_Å": 2.96, "film's_change": {"furthest_move": "O by 2.16 Å", "move_over_0.5_Å": "1 O", "bonds_broken": "1 In–O and 1 Sn–O", "bonds_made": "2 In–O"}, "atoms_within_3.5_Å_xyz": "H 0.00 0.00 0.00; O 0.28 0.72 -0.59; O 0.73 -0.08 2.02; In 0.15 -0.58 -2.43; In 1.58 1.64 1.07; O 2.08 -1.19 -0.88; In -1.45 0.78 2.03; O -2.56 0.69 0.21; Sn -1.11 -2.45 0.58; In -1.39 2.29 -0.87; O -0.58 2.53 1.10; In 2.39 -1.33 1.32; O -1.58 0.80 -2.48; O -1.57 -1.39 2.36; O 1.13 -3.05 0.99; In -3.02 -0.46 -1.58", "H's_wavenumbers_cm⁻¹": [3598, 876, 680], "trapped_electrons'_Kohn–Sham_level_eV": {"r²SCAN": 0.13, "HSE06": -0.23, "DD-PBE0": -0.8, "HISS": -0.59, "HSE06, relaxed": -0.54}, "formation_energy_eV": {"r²SCAN": 2.01, "HSE06": 1.94, "DD-PBE0": 1.67, "HISS": 1.88, "HSE06, relaxed": 1.88}, "of_which_the_images'_correction_in_r²SCAN_eV": 0.06, "to_add_for_a_free_energy_eV": {"for its H, against 0.05 bar of H₂": {"100 °C": 0.44}}, "relaxed_at_+1,_in_r²SCAN_at_the_lower_cutoff": {"over_the_form_given_at_+1_eV": 0.86, "film's_furthest_atom_from_its_first_place_Å": 0.36}}], "level_(+1/−1)_from_the_conduction_edge_eV": {"r²SCAN": 1.85, "HSE06": 1.79, "DD-PBE0": 1.52, "HISS": 1.47, "HSE06, relaxed": 1.74}, "that_level_with_each_form_at_−1_eV": {"searched as H⁻ on metal": {"r²SCAN": 1.85, "HSE06": 1.79, "DD-PBE0": 1.52, "HISS": 1.47, "HSE06, relaxed": 1.74}, "searched as a hydroxyl beside two trapped electrons": {"r²SCAN": 1.87, "HSE06": 1.79, "DD-PBE0": 1.52, "HISS": 1.61, "HSE06, relaxed": 1.74}}, "stable_charge_at_the_conduction_edge,_before_any_hop": {"r²SCAN": "+1", "HSE06": "+1", "DD-PBE0": "+1", "HISS": "+1", "HSE06, relaxed": "+1"}, "those_methods_agree_on_it": true, "notes": ["At charge +1, it settled outside the places or the bonding that were searched, and the values are for where it went.", "In the second form at −1, in r²SCAN and HSE06, the highest filled level lies over the conduction edge or within 0.3 eV of it, so in a larger cell the band may take its electrons.", "In the second form at −1, the film doesn't go back once the defect is undone, but in r²SCAN stays 2.49 eV over where it began."], "note_on_the_runs": "A run of rough relaxations has up to four, with the time of all and the steps of the longest.", "run_times": ["rough r²SCAN relaxations of a search, in our DFT code, 59 runs (153 to 154 atoms): 58 to 2,538 s each on 4 vCPUs (AMD EPYC, Intel Xeon).", "relaxations with a learned potential, and not DFT, 2 runs (154 atoms): 6 s each on one shared H100.", "r²SCAN relaxation and single point, in our DFT code, 5 runs (153 to 154 atoms): 168 to 452 s each on 8 vCPUs (AMD EPYC, Intel Xeon).", "single points in HSE06, DD-PBE0, HISS, with the search for lower states, in our DFT code, 4 runs (153 to 154 atoms): 40 to 67 s each on one H100.", "HSE06 relaxation and single point, in our DFT code, 4 runs (153 to 154 atoms): 20 to 26 s each on one H100.", "r²SCAN force constants by finite differences, in our DFT code, 3 runs (154 atoms): 216 to 1,046 s each on 8 vCPUs (AMD EPYC, Intel Xeon).", "the molecule H₂ in each method, in our DFT code (2 atoms): 97 s on 8 vCPUs (AMD EPYC).", "single points in r²SCAN, HSE06, DD-PBE0, HISS, with the search for lower states, in our DFT code (153 atoms): 100 s on one H100.", "single points in HSE06, with the search for lower states, in our DFT code (153 atoms): 40 s on one H100."]}